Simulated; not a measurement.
{"formula": "Cs8Fe2O7", "space_group": "P2_1/c", "property": "electric field gradients and quadrupole couplings", "method": {"name": "r²SCAN+U (U = 2.5 eV on Fe)", "program": "dft", "known_error": "In our tests on 74 crystals, none a known magnet or with a U, 83 quadrupole couplings lay typically 10% from the measured ones, but small ones can be far off, and in four salts with nearly degenerate d orbitals Fe's Mössbauer splittings were mostly 1.6 to 3 times too large."}, "notes": ["The gradients are for atoms at rest. Vzz is the tensor's principal value of largest size. A coupling is the size of eQVzz/h, for the isotope's tabulated quadrupole moment Q (Stone, IAEA, INDC(NDS)-0833, 2021). A site's number counts its element's sites in the structure's order.", "The gradients are those of the magnetic state, whose order, uneven filling of the orbitals or slight distortion can give a site a gradient or an asymmetry that the structure's symmetry forbids. Where it makes a site's atoms differ, the largest is given. An NQR line leaves out the hyperfine field of that order, which would split it.", "The remaining notes are on the crystal's structure and ground state.", "In our tests on oxides, the gap in r²SCAN with a U missed measured ones by 0.5 eV on average, and was about as often too wide as too narrow.", "r²SCAN+U can choose the wrong magnetic order, or give one to a crystal that really has none."], "caution": "Some of these results are doubtful; see the notes after them.", "values": {"sites": {"Cs1": {"Vzz_1e21_V_per_m2": 15.0, "asymmetry": 0.6, "isotope": "133Cs", "quadrupole_coupling_size_MHz": 1.24, "highest_NQR_line_MHz": 0.256}, "Cs2": {"Vzz_1e21_V_per_m2": -8.91, "asymmetry": 0.33, "isotope": "133Cs", "quadrupole_coupling_size_MHz": 0.739, "highest_NQR_line_MHz": 0.157}, "Cs3": {"Vzz_1e21_V_per_m2": -14.5, "asymmetry": 0.71, "isotope": "133Cs", "quadrupole_coupling_size_MHz": 1.2, "highest_NQR_line_MHz": 0.243}, "Cs4": {"Vzz_1e21_V_per_m2": -25.8, "asymmetry": 0.33, "isotope": "133Cs", "quadrupole_coupling_size_MHz": 2.14, "highest_NQR_line_MHz": 0.453}, "Fe": {"Vzz_1e21_V_per_m2": 4.0, "asymmetry": 0.51}, "O1": {"Vzz_1e21_V_per_m2": 5.88, "asymmetry": 0.11, "Vzz_axis": "towards a neighbouring Fe", "isotope": "17O", "quadrupole_coupling_size_MHz": 3.64, "highest_NQR_line_MHz": 1.09}, "O2": {"Vzz_1e21_V_per_m2": 2.22, "asymmetry": 0.57, "Vzz_axis": "towards a neighbouring Fe", "isotope": "17O", "quadrupole_coupling_size_MHz": 1.38, "highest_NQR_line_MHz": 0.391}, "O3": {"Vzz_1e21_V_per_m2": 2.39, "asymmetry": 0.61, "Vzz_axis": "at 13° to its shortest bond (to Fe)", "isotope": "17O", "quadrupole_coupling_size_MHz": 1.48, "highest_NQR_line_MHz": 0.417}, "O4": {"Vzz_1e21_V_per_m2": 2.16, "asymmetry": 0.81, "Vzz_axis": "along a (towards a neighbouring Fe)", "isotope": "17O", "quadrupole_coupling_size_MHz": 1.33, "highest_NQR_line_MHz": 0.364}}}, "structure": {"cell": {"a": 7.4, "b": 17.992, "c": 7.223, "beta": 119.13}, "sites": [["Cs", "4e", 0.2172, 0.1923, 0.7628], ["Cs", "4e", 0.2298, 0.5074, 0.2674], ["Cs", "4e", 0.246, 0.7142, 0.2905], ["Cs", "4e", 0.3627, 0.0837, 0.3555], ["Fe", "4e", 0.1371, 0.594, 0.6367], ["O", "2a", 0, 0, 0], ["O", "4e", 0.0296, 0.1729, 0.0419], ["O", "4e", 0.1496, 0.6047, 0.904], ["O", "4e", 0.4033, 0.5974, 0.6613]], "relaxed_in": "r²SCAN+U (U = 2.5 eV on Fe)", "starting_structure": "a calculated one from the Materials Project"}, "ground_state": {"method": "r²SCAN+U", "program": "dft", "energy_above_hull_meV_per_atom": 0, "magnetic_order": "antiferromagnetic"}, "notes_on_the_results": {"notes": ["By Löwdin's projections, O1's p orbital along the axis of Vzz holds 1.64 electrons, and the two across it 1.72 each on average; O2's p orbital along the axis of Vzz holds 1.64 electrons, and the two across it 1.68 each on average; O3's p orbital along the axis of Vzz holds 1.64 electrons, and the two across it 1.68 each on average. These counts move charge from anions to cations, so they compare only between sites with like neighbours, and to about 0.03 electron. In our tests an imbalance of under 0.2 electron followed the gradient poorly.", "Where the asymmetry is near 1, Vzz's sign and axis say little."]}, "run_times": {"this_property": ["r²SCAN+U single point with electric field gradients (34 atoms, 60 k-points, spin-polarised): 2.6 min on 16 vCPUs (AMD EPYC).", "r²SCAN+U single point (34 atoms, 60 k-points, spin-polarised): 3.3 min on 16 vCPUs (AMD EPYC).", "Together these used 95 vCPU-minutes."]}}